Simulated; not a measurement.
{"formula": "RbCeCr2O8", "space_group": "C2/m", "property": "magnetic ground state among collinear orders", "method": {"name": "r²SCAN+U (U = 1 eV on Ce and 1 eV on Cr)", "program": "dft", "known_error": "On oxides and halides of Ce and uranium we have tested it on only two measured magnets, which are too few to give its error."}, "notes": ["The moments are spins alone, and a site's is that within a sphere whose radius is about 0.4 of its atom's shortest bond.", "The electrons with a U may settle in several states, and this is the lowest that a search found in this cell. The moment on Ce is the spin alone, without the orbital moment, which opposes the spin and is usually larger.", "In our tests on UO₂, CeO₂ and CeF₃, the gap in r²SCAN+U was about 1 to 3 eV too narrow (against the measured gaps in Chen and Kaltsoyannis, J. Phys. Chem. C 126, 11426, 2022; Lukens et al., Chemical Science, 2023; and Itoh et al., Journal of Luminescence, 2009)."], "caution": "Some of these results are doubtful; see the notes after them.", "values": {"magnetic_order": "ferromagnetic", "kind_of_order_is_decided_in_this_method": false, "net_moment_μB_per_formula_unit": 1.0, "magnetisation_T": 0.051, "site_moments_μB": {"Ce": 0.88, "Cr": 0.04}, "list_of_orders": [{"order": "spins opposed in none of the Ce–Ce pairs at 5.42 Å and all at 8.53 Å", "energy_meV_per_magnetic_atom": 0.0}, {"order": "parallel spins", "energy_meV_per_magnetic_atom": 0}, {"order": "spins opposed in all of the Ce–Ce pairs at 5.42 Å and all at 8.53 Å", "energy_meV_per_magnetic_atom": 0.2}, {"order": "spins opposed in all of the Ce–Ce pairs at 5.42 Å and none at 8.53 Å", "energy_meV_per_magnetic_atom": 0.2}]}, "structure": {"cell": {"a": 9.123, "b": 5.865, "c": 8.535, "beta": 93.92}, "sites": [["Rb", "2a", 0, 0, 0], ["Ce", "2c", 0, 0, 0.5], ["Cr", "4i", 0.3804, 0, 0.7216], ["O", "4i", 0.2537, 0, 0.574], ["O", "4i", 0.3093, 0, 0.8875], ["O", "8j", 0.0176, 0.2675, 0.2936]], "relaxed_in": "r²SCAN+U (U = 1 eV on Ce and 1 eV on Cr)", "starting_structure": "a calculated one from the Alexandria database"}, "ground_state": {"method": "r²SCAN+U", "program": "dft", "energy_above_hull_meV_per_atom": 59}, "notes_on_the_results": {"notes": ["By their coarse meshes of k-points, the list's energies can be several meV off.", "The lowest orders that were compared lie within 1 meV per magnetic atom of each other, so in this method the crystal would order only below about 10 K, if at all, unless other pairs of spins couple more strongly.", "The magnetic order is undecided, since the lowest states are too close to rank with confidence. One of them has opposed spins and no net moment, and the values are for another.", "This is the lowest state found from 16 collinear starts. The list's distances and energies, per Ce, are from rougher runs with fewer k-points, on the structure relaxed from parallel spins. With the full k-points, and relaxed only where that promised a gain, the best other state lies within 0.1 meV per Ce of it. In the rougher runs, an opposed order at +0.6 meV per Ce has a gap in r²SCAN+U that is 0.14 eV wider than parallel spins'. The list leaves out further states, from +0.6 up."]}}